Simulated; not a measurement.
{"formula": "Mg3PdSn", "space_group": "Pmma", "property": "relaxed structure and formation energy", "method": {"name": "r²SCAN", "program": "dft", "known_error": "On alloys and other crystals with few anions or none in our tests, it missed measured formation enthalpies by 0.05 eV per atom and volumes by 1.5% on average. Its competing phases and elements may have used any of our builds. Put on one zero, their energies agreed within 0.13 meV per atom in nine of ten, but about one magnetic run in fifty ended in another state."}, "notes": ["A learned potential took the relaxation's first steps, and DFT finished it. No distortion of lower symmetry was looked for, except any that an order of spins or orbitals brings, so the crystal may be unstable against one.", "The values with spin–orbit coupling rest on a further run, with no atom moved. All the others leave it out.", "The hull is built from a list of measured and predicted phases of these elements, in the same method. Most of those were relaxed by a learned potential and then loosely by DFT, which in a few left the potential's cell as it was.", "In our tests the cohesive energies of 22 transition metals missed by 0.4 eV per atom on average, and a compound carries its elements' errors in proportion.", "The states at the Fermi level are averaged over about 0.1 eV.", "A label such as Mg1 counts that element's sites, in the structure's order.", "The formation energy is relative to hcp Mg, fcc Pd (ferromagnetic in r²SCAN, unlike the real metal; the moments lower that metal by about 10 meV per Pd atom) and grey Sn.", "Our list of phases has no other structure of this formula, so none was compared.", "r²SCAN puts grey tin, the reference for Sn, about 0.1 eV per atom too far below white tin, the metal (against the real difference in Mehl et al., arXiv:2010.07168). So a metal's formation energy can be about 0.1 eV too high for each Sn atom, as our fit to measured intermetallics also finds, with a wide scatter. That changes its energy above the hull only where elemental Sn is a competing phase."], "structure": {"cell": {"a": 8.779, "b": 3.063, "c": 7.669}, "sites": [["Mg", "2e", 0.25, 0, 0.0651], ["Mg", "4i", 0.046, 0, 0.7114], ["Pd", "2b", 0, 0.5, 0], ["Sn", "2f", 0.25, 0.5, 0.4464]], "relaxed_in": "r²SCAN", "before_relaxation": {"source": "a calculated one from the Alexandria database", "space_group": "Pmma", "cell": {"a": 8.874, "b": 3.072, "c": 7.754}, "sites": [["Mg", "2e", 0.25, 0, 0.065], ["Mg", "4i", 0.0498, 0, 0.7138], ["Pd", "2b", 0, 0.5, 0], ["Sn", "2f", 0.25, 0.5, 0.4442]]}}, "values": {"formation_energy_eV_per_atom": -0.348, "energy_above_hull_meV_per_atom": 95, "cohesive_energy_eV_per_atom": 2.85, "band_gap_eV": 0.0, "states_at_fermi_level_per_eV_per_atom": 0.28, "unenhanced_sommerfeld_coefficient_mJ_per_K2_per_mol_of_atoms": 0.67, "density_g_per_cm3": 4.8, "volume_Å3_per_atom": 20.62, "magnetic_order": "none", "formation_energy_with_spin_orbit_eV_per_atom": -0.347, "band_gap_with_spin_orbit_eV": 0.0, "states_at_fermi_level_with_spin_orbit_per_eV_per_atom": 0.28, "dimensions_of_bonding": 3, "is_polar": false, "nearest_neighbours_Å": {"Mg–Pd": 2.72, "Sn–Sn": 3.06}, "neighbours": {"Mg1": "4 Pd at 2.72 Å, 6 Mg (2 at 3.06, 2 at 3.11 and 2 at 3.25 Å) and 2 Sn at 3.30 Å", "Mg2": "2 Pd at 2.72 Å (68° apart), 5 Mg at 3.06 to 3.34 Å and 4 Sn (2 at 3.11 and 2 at 3.25 Å)", "Pd": "8 Mg at 2.72 Å and 2 Pd at 3.06 Å", "Sn": "2 Sn at 3.06 Å and 10 Mg (4 at 3.11, 4 at 3.25 and 2 at 3.30 Å)"}, "lowest_mixture_of_other_formulas": [{"formula": "Mg2Sn", "space_group": "Fm-3m", "share_of_atoms": 0.6, "formation_energy_eV_per_atom": -0.26, "structure_is_from": "the Materials Project"}, {"formula": "MgPd", "space_group": "Pm-3m", "share_of_atoms": 0.4, "formation_energy_eV_per_atom": -0.717, "structure_is_from": "the Materials Project"}], "energy_above_that_mixture_meV_per_atom": 95}, "notes_on_the_results": {"notes": ["No lower state came from starting with parallel or opposed spins.", "Its electrons could fill whole bands, but these overlap the next by at least 1.50 eV."]}, "run_times": {"relaxation_and_ground_state": ["The learned potential PET-MAD, first guess at the structure, which DFT may not use (10 atoms): 15 s on 4 vCPUs (Intel Xeon).", "r²SCAN single point, 7 runs (10 atoms): from 11 s (162 k-points, light settings) to 35 s (162 k-points, spin-polarised, light settings) on 4 vCPUs (Intel Xeon), summing to 2.6 min.", "r²SCAN single point, 4 runs (20 atoms, spin-polarised, light settings): from 17 s (72 k-points) to 24 s (80 k-points) on 16 vCPUs (Intel Xeon), summing to 84 s.", "r²SCAN relaxation, 3 runs (10 atoms): from 10 s (216 k-points, 6 steps) to 15 s (440 k-points, 4 steps) on 16 vCPUs (Intel Xeon), summing to 39 s.", "r²SCAN single point with band energies (10 atoms, 216 k-points, bands at 204 k-points): 10 s on 16 vCPUs (Intel Xeon).", "r²SCAN single point with density of states (10 atoms, 108 k-points, 864-point k-mesh for the density of states): 5 s on 16 vCPUs (AMD EPYC).", "r²SCAN+SOC single point with density of states (10 atoms, 108 k-points, 864-point k-mesh for the density of states): 29 s on 16 vCPUs (Intel Xeon).", "Together these used 56 vCPU-minutes."]}}